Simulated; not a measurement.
{"series": "on several surfaces: NH₃ dissociates at a bond to H", "what_changes": "the surface", "about": "These values are gathered from the members' own records, and the series may have further members that aren't given here. A pair of members is compared in the methods that have both. The methods disagree on it if two put it in opposite orders, each by more than any stated margin, and it's otherwise too close to tell if one is within that margin. Signs are counted likewise. A percentage is null where the mean size is within the margin. Agreement between methods doesn't show that they're right.", "quantities": [{"quantity": "the barrier from the lowest earlier minimum on the surface to the saddle, in eV"}, {"quantity": "the largest rise on the whole way from the reactants to the products, any desorption included, in eV"}, {"quantity": "the saddle's energy from the gas, in eV"}, {"quantity": "the adsorption energy, in eV", "methods_and_checks": [{"for": ["Mo(110), with half a layer of O in threefold hollows (2×1)", "Ru(0001), with a quarter layer of O in hcp hollows (2×2)", "W(110), with half a layer of O in threefold hollows (2×1)", "bare Ag(111)", "bare Al(111)", "bare Au(111)", "bare Cu(100)", "bare Cu(110)", "bare Cu(111)", "bare Ir(111)", "bare Mo(110)", "bare Nb(110)", "bare Pt(111)", "bare Re(0001)", "bare Rh(111)", "bare Ru(0001)", "bare Ta(110)", "bare TiN(100)", "bare W(110)", "bare cubic TaN(100), distorted"], "about": "Plane-wave PAW DFT on slabs in the DFT code, with no zero-point terms. A learned potential proposed the structures, r²SCAN+rVV10 converged them, and any other method is a single point on those. This sort of step missed our check against measurements. Against 10 barriers from the gas to the dissociation of H₂, CH₄ and NH₃ on elemental metals, derived from experiments, r²SCAN+rVV10 was off by 0.34 eV on average (55% of their mean size), and too low in 9. Of 24 differences over 0.3 eV between those cases, r²SCAN+rVV10 had the right sign in 24, and was off by 0.26 eV (35%) on average. Most of the references are for a rigid face, where ours relaxes. That of H₂ on Ru is on the way in from the gas, where ours is a later saddle. No precursor was checked. RPBE has no dispersion term, so can put a state that dispersion binds, as it does a large adsorbed molecule, far too high. The methods' agreement is therefore also counted without it."}, {"for": ["bare Co(0001)", "bare Ni(111)", "bare Pd(111)", "bare RuO₂(110)", "bare Ti(0001)"], "about": "Plane-wave PAW DFT on slabs in the DFT code, with no zero-point terms. A learned potential proposed the structures, r²SCAN+rVV10 converged them, and any other method is a single point on those. This sort of step missed our check against measurements. Against 10 barriers from the gas to the dissociation of H₂, CH₄ and NH₃ on elemental metals, derived from experiments, r²SCAN+rVV10 was off by 0.34 eV on average (55% of their mean size), and too low in 9. Of 24 differences over 0.3 eV between those cases, r²SCAN+rVV10 had the right sign in 24, and was off by 0.26 eV (35%) on average. Most of the references are for a rigid face, where ours relaxes. That of H₂ on Ru is on the way in from the gas, where ours is a later saddle. No precursor was checked. The methods' agreement is therefore also counted without them."}, {"for": ["bare GaAs(110)", "bare GaN(10-10)", "bare Ge(100), with buckled dimers (p(2×2))", "bare InAs(110)", "bare InP(110)", "bare MgO(100)", "bare monoclinic WO₃(001)", "bare rutile TiO₂(110)", "bare α-Al₂O₃(0001)", "bare β-Ga₂O₃(010)"], "about": "Plane-wave PAW DFT on slabs in the DFT code, with no zero-point terms. A learned potential proposed the structures, r²SCAN+rVV10 converged them, and any other method is a single point on those. This sort of step missed our check against measurements. Against 2 measured activation energies of water's and methanol's sticking on Si(001), with zero-point terms added, r²SCAN+rVV10 was off by 0.45 eV on average (123% of their mean size), and too low in each. On the same structures the error was 0.27 eV (74%) in HSE06-D3(BJ), 0.33 eV (92%) in rev-vdW-DF2, 0.15 eV (40%) in RPBE. An apparent activation energy of sticking is only a rough measure of the saddle's energy from the gas. No precursor was checked. RPBE has no dispersion term, so can put a state that dispersion binds, as it does a large adsorbed molecule, far too high. The methods' agreement is therefore also counted without it."}], "members": [{"member": "Mo(110), with half a layer of O in threefold hollows (2×1)", "r²SCAN+rVV10": -1.18, "rev-vdW-DF2": -1.1, "RPBE": -0.54}, {"member": "Ru(0001), with a quarter layer of O in hcp hollows (2×2)", "r²SCAN+rVV10": -1.64, "rev-vdW-DF2": -1.5, "RPBE": -0.88}, {"member": "W(110), with half a layer of O in threefold hollows (2×1)", "r²SCAN+rVV10": -1.19, "rev-vdW-DF2": -1.09, "RPBE": -0.53}, {"member": "bare Ag(111)", "r²SCAN+rVV10": -0.58, "rev-vdW-DF2": -0.49, "RPBE": -0.08}, {"member": "bare Al(111)", "r²SCAN+rVV10": -0.77, "rev-vdW-DF2": -0.71, "RPBE": -0.36}, {"member": "bare Au(111)", "r²SCAN+rVV10": -0.67, "rev-vdW-DF2": -0.57, "RPBE": -0.08}, {"member": "bare Co(0001)", "r²SCAN+rVV10": -0.97, "rev-vdW-DF2": -0.89, "RPBE": -0.42}, {"member": "bare Cu(100)", "r²SCAN+rVV10": -0.89, "rev-vdW-DF2": -0.74, "RPBE": -0.3}, {"member": "bare Cu(110)", "r²SCAN+rVV10": -1.02, "rev-vdW-DF2": -0.86, "RPBE": -0.42}, {"member": "bare Cu(111)", "r²SCAN+rVV10": -0.8, "rev-vdW-DF2": -0.66, "RPBE": -0.19}, {"member": "bare GaAs(110)", "r²SCAN+rVV10": -1.34, "HSE06-D3(BJ)": -1.35, "rev-vdW-DF2": -1.14, "RPBE": -0.71, "ωB97M-V": -1.33}, {"member": "bare GaN(10-10)", "r²SCAN+rVV10": -1.64, "HSE06-D3(BJ)": -1.62, "rev-vdW-DF2": -1.49, "RPBE": -1.02, "ωB97M-V": -1.6}, {"member": "bare Ge(100), with buckled dimers (p(2×2))", "r²SCAN+rVV10": -1.22, "HSE06-D3(BJ)": -1.19, "rev-vdW-DF2": -1.0, "RPBE": -0.64}, {"member": "bare InAs(110)", "r²SCAN+rVV10": -1.16, "HSE06-D3(BJ)": -1.16, "rev-vdW-DF2": -0.99, "RPBE": -0.61, "ωB97M-V": -1.16}, {"member": "bare InP(110)", "r²SCAN+rVV10": -1.27, "HSE06-D3(BJ)": -1.26, "rev-vdW-DF2": -1.11, "RPBE": -0.72, "ωB97M-V": -1.26}, {"member": "bare Ir(111)", "r²SCAN+rVV10": -1.4, "rev-vdW-DF2": -1.23, "RPBE": -0.67}, {"member": "bare MgO(100)", "note": "Its own record lists a doubt.", "r²SCAN+rVV10": -0.66, "HSE06-D3(BJ)": -0.67, "rev-vdW-DF2": -0.57, "RPBE": -0.24, "ωB97M-V": -0.64}, {"member": "bare Mo(110)", "r²SCAN+rVV10": -1.22, "rev-vdW-DF2": -1.12, "RPBE": -0.67}, {"member": "bare Nb(110)", "r²SCAN+rVV10": -1.1, "rev-vdW-DF2": -0.98, "RPBE": -0.6}, {"member": "bare Ni(111)", "r²SCAN+rVV10": -1.05, "rev-vdW-DF2": -0.96, "RPBE": -0.45}, {"member": "bare Pd(111)", "note": "Its own record lists a doubt.", "r²SCAN+rVV10": -1.05, "rev-vdW-DF2": -0.98, "RPBE": -0.43}, {"member": "bare Pt(111)", "note": "Its own record lists a doubt.", "r²SCAN+rVV10": -1.31, "rev-vdW-DF2": -1.14, "RPBE": -0.58}, {"member": "bare Re(0001)", "r²SCAN+rVV10": -1.23, "rev-vdW-DF2": -1.1, "RPBE": -0.61}, {"member": "bare Rh(111)", "note": "Its own record lists a doubt.", "r²SCAN+rVV10": -1.24, "rev-vdW-DF2": -1.13, "RPBE": -0.58}, {"member": "bare Ru(0001)", "r²SCAN+rVV10": -1.29, "rev-vdW-DF2": -1.17, "RPBE": -0.63}, {"member": "bare RuO₂(110)", "note": "Its own record lists a doubt.", "r²SCAN+rVV10": -1.94, "rev-vdW-DF2": -1.81, "RPBE": -1.17}, {"member": "bare Ta(110)", "r²SCAN+rVV10": -1.24, "rev-vdW-DF2": -1.06, "RPBE": -0.72}, {"member": "bare Ti(0001)", "note": "Its own record lists a doubt. The program warned of one of its states in rev-vdW-DF2.", "r²SCAN+rVV10": -1.0, "rev-vdW-DF2": -1.15, "RPBE": -0.65}, {"member": "bare TiN(100)", "note": "Its own record lists a doubt. The program warned of one of its states in rev-vdW-DF2 and RPBE.", "r²SCAN+rVV10": -0.93, "rev-vdW-DF2": -0.86, "RPBE": -0.37}, {"member": "bare W(110)", "r²SCAN+rVV10": -1.34, "rev-vdW-DF2": -1.21, "RPBE": -0.75}, {"member": "bare cubic TaN(100), distorted", "note": "Its own record lists a doubt. The program warned of one of its states in rev-vdW-DF2 and RPBE.", "r²SCAN+rVV10": -1.45, "rev-vdW-DF2": -1.35, "RPBE": -0.72}, {"member": "bare monoclinic WO₃(001)", "note": "Its own record lists a doubt.", "r²SCAN+rVV10": -1.57, "HSE06-D3(BJ)": -1.39, "rev-vdW-DF2": -1.41, "RPBE": -0.7}, {"member": "bare rutile TiO₂(110)", "r²SCAN+rVV10": -1.42, "HSE06-D3(BJ)": -1.42, "rev-vdW-DF2": -1.28, "RPBE": -0.69, "ωB97M-V": -1.42}, {"member": "bare α-Al₂O₃(0001)", "r²SCAN+rVV10": -1.82, "HSE06-D3(BJ)": -1.83, "rev-vdW-DF2": -1.67, "RPBE": -1.33, "ωB97M-V": -1.77}, {"member": "bare β-Ga₂O₃(010)", "r²SCAN+rVV10": -2.01, "HSE06-D3(BJ)": -1.95, "rev-vdW-DF2": -1.82, "RPBE": -1.31, "ωB97M-V": -1.96}], "agreement": {"margin": 0.03, "rev-vdW-DF2 against r²SCAN+rVV10": {"on_each_member's_sign": {"agree": 35, "disagree": 0}, "on_each_pair's_order": {"agree": 516, "disagree": 12, "too_close_to_tell": 67}, "mean_difference": 0.122, "mean_absolute_difference_as_percent_of_the_mean_size": 10.7, "mean_absolute_difference_in_changes_between_members_as_percent_of_their_mean_size": 15.6}, "HSE06-D3(BJ) against r²SCAN+rVV10": {"on_each_member's_sign": {"agree": 10, "disagree": 0}, "on_each_pair's_order": {"agree": 43, "disagree": 0, "too_close_to_tell": 2}, "mean_difference": 0.027, "mean_absolute_difference_as_percent_of_the_mean_size": 2.3, "mean_absolute_difference_in_changes_between_members_as_percent_of_their_mean_size": 12.4}, "ωB97M-V against r²SCAN+rVV10": {"on_each_member's_sign": {"agree": 8, "disagree": 0}, "on_each_pair's_order": {"agree": 28, "disagree": 0}, "mean_difference": 0.0225, "mean_absolute_difference_as_percent_of_the_mean_size": 1.6, "mean_absolute_difference_in_changes_between_members_as_percent_of_their_mean_size": 5.0}, "RPBE against r²SCAN+rVV10": {"on_each_member's_sign": {"agree": 35, "disagree": 0}, "on_each_pair's_order": {"agree": 492, "disagree": 26, "too_close_to_tell": 77}, "mean_difference": 0.607, "mean_absolute_difference_as_percent_of_the_mean_size": 49.8, "mean_absolute_difference_in_changes_between_members_as_percent_of_their_mean_size": 31.6}}}, {"quantity": "the reaction energy, in eV", "methods_and_checks": [{"for": ["Mo(110), with half a layer of O in threefold hollows (2×1)", "Ru(0001), with a quarter layer of O in hcp hollows (2×2)", "W(110), with half a layer of O in threefold hollows (2×1)", "bare Ag(111)", "bare Al(111)", "bare Au(111)", "bare Cu(100)", "bare Cu(110)", "bare Cu(111)", "bare Ir(111)", "bare Mo(110)", "bare Nb(110)", "bare Pt(111)", "bare Re(0001)", "bare Rh(111)", "bare Ru(0001)", "bare Ta(110)", "bare TiN(100)", "bare W(110)", "bare cubic TaN(100), distorted"], "about": "Plane-wave PAW DFT on slabs in the DFT code, with no zero-point terms. A learned potential proposed the structures, r²SCAN+rVV10 converged them, and any other method is a single point on those. This sort of step missed our check against measurements. Against 10 barriers from the gas to the dissociation of H₂, CH₄ and NH₃ on elemental metals, derived from experiments, r²SCAN+rVV10 was off by 0.34 eV on average (55% of their mean size), and too low in 9. Of 24 differences over 0.3 eV between those cases, r²SCAN+rVV10 had the right sign in 24, and was off by 0.26 eV (35%) on average. Most of the references are for a rigid face, where ours relaxes. That of H₂ on Ru is on the way in from the gas, where ours is a later saddle. No precursor was checked. RPBE has no dispersion term, so can put a state that dispersion binds, as it does a large adsorbed molecule, far too high. The methods' agreement is therefore also counted without it."}, {"for": ["bare Co(0001)", "bare Ni(111)", "bare Pd(111)", "bare RuO₂(110)", "bare Ti(0001)"], "about": "Plane-wave PAW DFT on slabs in the DFT code, with no zero-point terms. A learned potential proposed the structures, r²SCAN+rVV10 converged them, and any other method is a single point on those. This sort of step missed our check against measurements. Against 10 barriers from the gas to the dissociation of H₂, CH₄ and NH₃ on elemental metals, derived from experiments, r²SCAN+rVV10 was off by 0.34 eV on average (55% of their mean size), and too low in 9. Of 24 differences over 0.3 eV between those cases, r²SCAN+rVV10 had the right sign in 24, and was off by 0.26 eV (35%) on average. Most of the references are for a rigid face, where ours relaxes. That of H₂ on Ru is on the way in from the gas, where ours is a later saddle. No precursor was checked. The methods' agreement is therefore also counted without them."}, {"for": ["bare GaAs(110)", "bare GaN(10-10)", "bare Ge(100), with buckled dimers (p(2×2))", "bare InAs(110)", "bare InP(110)", "bare monoclinic WO₃(001)", "bare rutile TiO₂(110)", "bare α-Al₂O₃(0001)", "bare β-Ga₂O₃(010)"], "about": "Plane-wave PAW DFT on slabs in the DFT code, with no zero-point terms. A learned potential proposed the structures, r²SCAN+rVV10 converged them, and any other method is a single point on those. This sort of step missed our check against measurements. Against 2 measured activation energies of water's and methanol's sticking on Si(001), with zero-point terms added, r²SCAN+rVV10 was off by 0.45 eV on average (123% of their mean size), and too low in each. On the same structures the error was 0.27 eV (74%) in HSE06-D3(BJ), 0.33 eV (92%) in rev-vdW-DF2, 0.15 eV (40%) in RPBE. An apparent activation energy of sticking is only a rough measure of the saddle's energy from the gas. No precursor was checked. RPBE has no dispersion term, so can put a state that dispersion binds, as it does a large adsorbed molecule, far too high. The methods' agreement is therefore also counted without it."}], "members": [{"member": "Mo(110), with half a layer of O in threefold hollows (2×1)", "r²SCAN+rVV10": -1.54, "rev-vdW-DF2": -1.35, "RPBE": -0.56}, {"member": "Ru(0001), with a quarter layer of O in hcp hollows (2×2)", "r²SCAN+rVV10": -1.1, "rev-vdW-DF2": -0.95, "RPBE": -0.17}, {"member": "W(110), with half a layer of O in threefold hollows (2×1)", "r²SCAN+rVV10": -1.72, "rev-vdW-DF2": -1.53, "RPBE": -0.83}, {"member": "bare Ag(111)", "r²SCAN+rVV10": 0.66, "rev-vdW-DF2": 0.86, "RPBE": 1.47}, {"member": "bare Al(111)", "r²SCAN+rVV10": -0.47, "rev-vdW-DF2": -0.47}, {"member": "bare Au(111)", "r²SCAN+rVV10": 0.76, "rev-vdW-DF2": 0.95, "RPBE": 1.68}, {"member": "bare Co(0001)", "r²SCAN+rVV10": -1.11, "rev-vdW-DF2": -0.83, "RPBE": -0.16}, {"member": "bare Cu(100)", "r²SCAN+rVV10": -0.7, "rev-vdW-DF2": -0.37, "RPBE": 0.21}, {"member": "bare Cu(110)", "r²SCAN+rVV10": -0.98, "rev-vdW-DF2": -0.66, "RPBE": -0.09}, {"member": "bare Cu(111)", "r²SCAN+rVV10": -0.42, "rev-vdW-DF2": -0.07, "RPBE": 0.6}, {"member": "bare GaAs(110)", "r²SCAN+rVV10": -0.21, "HSE06-D3(BJ)": -0.19, "rev-vdW-DF2": -0.04, "RPBE": 0.36, "ωB97M-V": -0.21}, {"member": "bare GaN(10-10)", "r²SCAN+rVV10": -2.14, "HSE06-D3(BJ)": -2.11, "rev-vdW-DF2": -1.97, "RPBE": -1.52, "ωB97M-V": -2.15}, {"member": "bare Ge(100), with buckled dimers (p(2×2))", "r²SCAN+rVV10": -1.07, "HSE06-D3(BJ)": -0.97, "rev-vdW-DF2": -0.68, "RPBE": -0.35}, {"member": "bare InAs(110)", "r²SCAN+rVV10": 0.18, "HSE06-D3(BJ)": 0.2, "rev-vdW-DF2": 0.3, "RPBE": 0.63, "ωB97M-V": 0.15}, {"member": "bare InP(110)", "r²SCAN+rVV10": -0.17, "HSE06-D3(BJ)": -0.15, "rev-vdW-DF2": -0.07, "RPBE": 0.28, "ωB97M-V": -0.19}, {"member": "bare Ir(111)", "rev-vdW-DF2": -0.8}, {"member": "bare Mo(110)", "r²SCAN+rVV10": -2.13, "rev-vdW-DF2": -1.96, "RPBE": -1.32}, {"member": "bare Nb(110)", "r²SCAN+rVV10": -2.58, "rev-vdW-DF2": -2.23, "RPBE": -1.57}, {"member": "bare Ni(111)", "r²SCAN+rVV10": -1.06, "rev-vdW-DF2": -0.86, "RPBE": -0.15}, {"member": "bare Pd(111)", "note": "Its own record lists a doubt.", "r²SCAN+rVV10": -0.64, "rev-vdW-DF2": -0.58, "RPBE": 0.19}, {"member": "bare Pt(111)", "note": "Its own record lists a doubt.", "r²SCAN+rVV10": -0.75, "rev-vdW-DF2": -0.5, "RPBE": 0.22}, {"member": "bare Re(0001)", "r²SCAN+rVV10": -1.72, "rev-vdW-DF2": -1.47, "RPBE": -0.83}, {"member": "bare Rh(111)", "note": "Its own record lists a doubt.", "r²SCAN+rVV10": -1.14, "rev-vdW-DF2": -0.96, "RPBE": -0.23}, {"member": "bare Ru(0001)", "r²SCAN+rVV10": -1.5, "rev-vdW-DF2": -1.33, "RPBE": -0.62}, {"member": "bare RuO₂(110)", "note": "Its own record lists a doubt.", "r²SCAN+rVV10": -1.39, "rev-vdW-DF2": -1.27, "RPBE": -0.58}, {"member": "bare Ta(110)", "r²SCAN+rVV10": -2.78, "rev-vdW-DF2": -2.35, "RPBE": -1.72}, {"member": "bare Ti(0001)", "note": "Its own record lists a doubt. The program warned of one of its states in rev-vdW-DF2.", "r²SCAN+rVV10": -2.94, "rev-vdW-DF2": -2.85, "RPBE": -2.14}, {"member": "bare TiN(100)", "note": "Its own record lists a doubt. The program warned of one of its states in rev-vdW-DF2 and RPBE.", "rev-vdW-DF2": -0.1, "RPBE": 0.32}, {"member": "bare W(110)", "r²SCAN+rVV10": -2.3, "rev-vdW-DF2": -2.06, "RPBE": -1.43}, {"member": "bare cubic TaN(100), distorted", "note": "Its own record lists a doubt. The program warned of one of its states in RPBE.", "r²SCAN+rVV10": -1.99, "rev-vdW-DF2": -1.69, "RPBE": -1.1}, {"member": "bare monoclinic WO₃(001)", "note": "Its own record lists a doubt.", "r²SCAN+rVV10": 0.05, "HSE06-D3(BJ)": 0.33, "rev-vdW-DF2": 0.24, "RPBE": 1.23}, {"member": "bare rutile TiO₂(110)", "r²SCAN+rVV10": -0.68, "HSE06-D3(BJ)": -0.72, "rev-vdW-DF2": -0.54, "RPBE": 0.06, "ωB97M-V": -0.75}, {"member": "bare α-Al₂O₃(0001)", "r²SCAN+rVV10": -1.18, "HSE06-D3(BJ)": -1.18, "rev-vdW-DF2": -1.07, "RPBE": -0.76, "ωB97M-V": -1.16}, {"member": "bare β-Ga₂O₃(010)", "r²SCAN+rVV10": -2.86, "HSE06-D3(BJ)": -2.85, "rev-vdW-DF2": -2.55, "RPBE": -2.02, "ωB97M-V": -2.9}]}]}